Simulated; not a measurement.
{"formula": "MgHgZn2S4", "space_group": "I-42m", "property": "point defect", "of": {"defect": "N on S's site"}, "method": {"name": "HSE06 supercell at one k-point, with the atoms held where r²SCAN left them after a search in PBEsol, and corrected for its size", "program": "VASP 6.6.1, with our DFT code for the band gap and the permittivities, and pydefect 0.10.1 for the correction"}, "notes": ["VASP then ran HSE06 on six of the defect's structures and on the perfect cell, with the atoms held. Those are the states that were stable in r²SCAN or might become so, and the hybrid hasn't tested any other charge. The valence-band top is the perfect cell's highest level, moved by r²SCAN's step from its k-point to the true top, and the gap of 2.7 eV is HSE06's by our DFT code. These values leave out spin–orbit coupling, which hardly changes the ground state's gap.", "The remaining notes are on the crystal's structure and ground state.", "The gap in r²SCAN is typically 20 to 30% too narrow, by our tests."], "caution": "Some of these results are doubtful; see the notes after them.", "values": {"host_band_gap_eV": 2.68, "stable_charges": [3, 1, -1], "transition_levels": [{"charges": "+3/+1", "above_valence_band_eV": 0.36, "below_conduction_band_eV": 2.32}, {"charges": "+1/-1", "above_valence_band_eV": 0.72, "below_conduction_band_eV": 1.96}]}, "structure": {"cell": {"a": 5.544, "c": 11.337}, "sites": [["Mg", "2a", 0, 0, 0], ["Hg", "2b", 0, 0, 0.5], ["Zn", "4d", 0, 0.5, 0.25], ["S", "8i", 0.2406, 0.2406, 0.1358]], "relaxed_in": "r²SCAN", "starting_structure": "a calculated one from the Alexandria database"}, "ground_state": {"method": "r²SCAN", "program": "our DFT code", "energy_above_hull_meV_per_atom": 31, "magnetic_order": "none"}, "notes_on_the_results": {"notes": ["Charges from +3 to −1 were calculated, in a supercell of 48 atoms whose images lie 10.4 Å apart. There, at one mean-value k-point, away from Γ, VASP relaxed 20 defect structures with PBEsol, and then, with r²SCAN, the best at each charge that the defect held. A relaxation stops, often at its first step in the second functional, once it is predicted to gain under 4 meV more in the first or 8 meV in the second, and that gain is counted. One that runs out of steps may have up to 50 meV left. The size correction (after Kumagai and Oba) uses a static permittivity of 9.9.", "As the Fermi level rises through the gap, the defect's charge goes from +3 to +1, then −1. (+3/+1) lies 0.36 eV above the valence-band top and 2.32 eV below the conduction-band bottom. It takes more than one electron at once (negative U), and there the charge +2 lies 0.19 eV higher. (+1/−1) lies 0.72 eV above the valence-band top and 1.96 eV below the conduction-band bottom. It takes more than one electron at once (negative U), and there the charge 0 lies 0.27 eV higher.", "Counting from the valence-band top, the study from r²SCAN's energies, in the same gap, has (+3/+1) at 0.35 eV; (+1/−1) at 0.59 eV.", "At a charge of −1, it has 2 Zn at 1.97 Å, 1 Mg at 2.02 Å and 1 Hg at 2.19 Å, where S had 2 Zn at 2.35 Å, 1 Mg at 2.44 Å and 1 Hg at 2.55 Å. At a charge of +1, it has 1 S at 1.80 Å, 2 Zn at 2.05 Å and 1 Mg at 2.09 Å, where S had 2 Zn at 2.35 Å, 1 Mg at 2.44 Å and 1 Hg at 2.55 Å (of which 1 Hg is now 4.15 Å away), and lies 1.0 Å off the site, and one S atom has moved 1.0 Å towards the defect's site. At a charge of +3, with two unpaired electrons and 64% of the atoms' spin on one N, it has 1 S at 1.54 Å and 1 Mg at 1.97 Å, where S had 2 Zn at 2.35 Å, 1 Mg at 2.44 Å and 1 Hg at 2.55 Å (of which 1 Hg is now 5.19 Å away and 2 Zn are now 4.06 Å away), and lies 2.5 Å off the site.", "Each charge's spin was chosen at a k-point that splits degenerate levels, and in PBEsol unless another came close there, so a higher one may be the true one. At a charge of +3 it has moved so far that it is really an interstitial beside a vacancy. Only the nearest neighbours are listed, so longer bonds may be left out.", "HSE06 often makes so wide a gap too narrow, by a few tenths of an eV or, in the widest, by over 2 eV, so levels may lie further from one edge or both than is given, and one just inside the true gap may be missed."], "on_the_method": {"known_error": "Only two deep acceptors' levels were checked, which were 0.06 and 0.13 eV deeper than measured."}}, "run_times": {"this_property": ["Our DFT code, r²SCAN single point (8 atoms, 75 k-points): 6 s on 4 vCPUs (AMD EPYC).", "Our DFT code, HSE06 single point (8 atoms, 75 k-points): 24 s on 16 vCPUs (AMD EPYC).", "Our DFT code, r²SCAN single point with band energies (8 atoms, 147 k-points, bands at 4 k-points): 8 s on 4 vCPUs (AMD EPYC).", "Our DFT code, r²SCAN DFPT Γ-point phonons, permittivity and Born charges with their ground state (8 atoms, 5×5×5 k-mesh, further k-points of its own for the field's response): 35 s on 16 vCPUs (AMD EPYC).", "pydefect, finite-size charge corrections, 32 runs: 2 to 3 s each on 4 vCPUs, summing to 78 s.", "Its runs, timed or not, include those on the perfect crystal, and the semilocal search for the defect's structures."]}}